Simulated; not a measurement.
{"material": "amorphous In₅₃Al₂₁Zn₁₆Sn₁₀ oxide", "nominal_atomic_percent": {"Al": 8.5, "In": 21.46, "O": 59.51, "Sn": 4.05, "Zn": 6.48}, "how_its_cells_were_made": "The learned potential PET-MAD-S 1.6 cooled 6 melts of about 100 atoms (starting temperature 3000 to 3600 K) at 65 to 79 K/ps, with its pressure corrected to DFT's, to 45% of their starting temperature, and then to 300 K in a few ps. VASP, in r²SCAN+rVV10 without spin, then relaxed each glass's atoms and volume at 0 K. Springs kept the hot anions from pairing. So fast a quench leaves more disorder than a real glass has, and the composition may really crystallise or unmix.", "cell": "Number 1 of 6. One cell's values scatter about the glass's.", "atoms_in_the_cell": {"Al": 9, "In": 21, "O": 59, "Sn": 4, "Zn": 6}, "structure": {"method": "A learned potential's quench, last relaxed in r²SCAN+rVV10 by our DFT code.", "cubic_cell_side_angstrom": 10.834, "positions_angstrom": {"Al": [[5.14, 7.1, 5.0], [7.47, 1.67, 3.61], [9.18, 4.44, 10.45], [3.31, 4.97, 6.48], [0.93, 9.5, 9.01], [6.04, 10.25, 1.79], [5.1, 7.91, 10.72], [9.17, 10.76, 8.06], [6.7, 0.12, 9.47]], "In": [[0.58, 5.22, 8.16], [1.42, 0.36, 1.05], [6.52, 2.44, 0.58], [0.06, 8.39, 6.03], [5.53, 8.11, 7.9], [3.54, 8.4, 2.34], [0.21, 8.75, 2.97], [4.16, 2.95, 8.93], [9.96, 0.85, 4.95], [2.58, 1.89, 6.26], [1.92, 5.94, 3.6], [8.93, 9.89, 0.63], [3.27, 5.85, 9.82], [3.75, 2.79, 2.32], [0.63, 2.01, 8.8], [7.67, 8.92, 3.9], [8.63, 6.24, 5.45], [6.89, 5.28, 8.93], [4.95, 0.42, 4.49], [3.8, 0.04, 9.98], [5.46, 5.42, 2.21]], "O": [[4.66, 8.37, 6.09], [6.42, 1.91, 5.15], [9.7, 7.96, 1.31], [7.69, 0.86, 8.29], [3.4, 1.7, 3.99], [6.63, 7.23, 10.32], [7.36, 9.02, 1.84], [4.16, 6.77, 3.57], [1.69, 7.71, 4.86], [7.31, 7.01, 7.64], [8.13, 0.05, 4.12], [5.28, 9.49, 3.38], [2.22, 4.68, 5.15], [7.75, 2.77, 2.19], [5.43, 9.9, 8.91], [4.92, 4.87, 8.98], [4.06, 7.71, 9.31], [10.0, 4.43, 1.2], [9.26, 9.22, 7.13], [1.17, 5.8, 10.35], [10.74, 8.15, 9.48], [4.9, 5.66, 6.01], [7.57, 4.7, 4.62], [10.3, 5.09, 4.18], [9.69, 1.3, 6.96], [1.04, 3.33, 7.16], [7.07, 3.94, 7.19], [1.55, 7.33, 2.06], [4.09, 3.31, 6.72], [5.43, 1.53, 9.75], [2.5, 5.83, 7.75], [10.43, 10.55, 1.83], [2.03, 9.84, 10.33], [3.32, 10.78, 5.77], [0.32, 10.05, 4.68], [10.41, 3.83, 9.36], [7.1, 0.3, 0.39], [4.28, 6.75, 0.95], [5.01, 4.01, 3.69], [9.03, 2.53, 4.22], [2.58, 3.79, 9.95], [0.97, 1.86, 4.87], [6.85, 7.32, 4.81], [8.27, 9.54, 9.48], [10.65, 0.07, 9.07], [0.59, 2.05, 0.15], [4.78, 9.45, 0.74], [1.47, 9.14, 7.41], [8.89, 6.06, 9.77], [9.5, 7.91, 4.39], [5.99, 1.01, 2.62], [7.55, 5.64, 2.06], [3.31, 1.24, 0.89], [2.16, 9.91, 2.61], [2.73, 1.35, 8.43], [10.03, 6.53, 7.1], [7.64, 3.71, 10.18], [2.11, 4.22, 2.19], [4.98, 3.79, 0.96]], "Sn": [[8.97, 7.76, 8.6], [5.91, 3.88, 5.49], [1.1, 3.95, 0.5], [8.83, 4.25, 3.0]], "Zn": [[2.84, 8.9, 6.12], [0.36, 7.24, 0.38], [7.98, 7.1, 0.91], [8.05, 2.35, 7.14], [0.47, 3.71, 5.16], [2.0, 0.24, 4.14]]}}, "density": {"method": "The volume that VASP's r²SCAN+rVV10 gave after the learned potential's quench.", "known_error": "It was 4% from the measured density (root mean square) in 45 oxide glasses and dense films.", "g_per_cm3": 5.83}, "thermal_conductivity": {"method": "Calculated by the harmonic theory of Allen and Feldman, in r²SCAN+rVV10 without spin, by our plane-wave PAW DFT code. That relaxed the cell's atoms again at its volume, to 0.003 eV/Å, and found its force constants by perturbation theory, at 500 eV and Γ. They were interpolated to 4×4×4 wavevectors, with the long-ranged forces of the Born charges. A mode's diffusivity sums its couplings to the others by the heat flux, and we gave that sum's delta function a Gaussian's standard deviation of 1.1 meV, which is four spacings of the lower half of the modes. The modes have Bose–Einstein statistics, and the structure is frozen at every temperature. Anharmonicity, the long free paths of sound waves, any electrons' heat and a film's interfaces are left out.", "known_error": "It usually reads low, and it failed its check on films. For about 55 bulk oxide glasses at room temperature, it gave a median 0.8 of the measured value, and 0.65 to 1.1 for eight in ten. About a quarter of those were measured as diffusivities, which we multiplied by our own heat capacities. For 19 oxide and nitride films the median was 0.8 too, but that range was 0.5 to 1.6, and it predicted the changes between one laboratory's films no better than assuming none. In–Zn and In–Ga–Zn oxides read 0.45 to 0.75, and no oxide of Hf or Zr could be checked. Other temperatures are nearly unchecked, and the cold values can be much lower still, as Si₃N₄'s was at 100 K.", "at_300_k_w_per_m_k": 0.751, "along_x_y_and_z_at_300_k_w_per_m_k": [0.783, 0.772, 0.7], "by_temperature_w_per_m_k": {"100 K": 0.415, "150 K": 0.548, "200 K": 0.641, "250 K": 0.706, "300 K": 0.751, "400 K": 0.807, "500 K": 0.837, "600 K": 0.855}}, "dielectric_response": {"method": "Perturbation theory in r²SCAN+rVV10 by our DFT code, on a shifted 2×2×2 mesh, with the ions' part from the harmonic modes at Γ. One soft mode can dominate that part in a cell.", "known_error": "These weren't themselves checked against measurements. In 356 oxide cells both constants were a median 2% above those of a method in VASP, whose static constant erred by about 25% against measured oxides. That one was 1.6 to 1.8 times too high for five of nine films with much La or Zr, and only 0.4 to 0.6 of the four highest measured constants, those of Nb₂O₅, SrTa₂O₆, LaLuO₃ and a bismuth borate.", "electronic_dielectric_constant": 3.98, "static_dielectric_constant": 16.6, "mean_born_charges_e": {"Al": 2.74, "In": 3.21, "O": -2.05, "Sn": 4.02, "Zn": 2.1}}, "run_times": ["r²SCAN+rVV10 relaxation, perturbation theory with a field and Allen–Feldman sums in our DFT code (99 atoms): 585 s on 16 vCPUs (AMD EPYC)."]}